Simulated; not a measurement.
{"material": "amorphous Mg₀.₆Y₀.₄O₁.₂ on GaN", "family": "amorphous insulators on GaN and silicon carbide", "design": {"channel": "GaN", "host": "Mg", "guest": "Y", "share": 0.4, "nitrogen": 0}, "what": "one periodic stack of amorphous Mg₀.₆Y₀.₄O₁.₂ and GaN(0001), with two interfaces", "formula": "Ga120Mg33Y22H18N120O75", "method": "Quenched from the melt with the learned potential PET-MAD, and partly relaxed in r²SCAN with the channel's inner planes held. The barriers use this stack's line-up, HSE06 edges for the channel, and dielectric-dependent PBE0 edges for the vibrating glass. The channel is two mirrored halves, whose backs are capped with hydrogen and face each other across a gap.", "check_against_measurements": {"summary": "Barriers for holes were compared with 18 photoemission values from three groups, mostly of simple oxides on GaN. A change of insulator within one group's values was 0.63 eV off, against 1.03 eV for predicting no change, but among the metal oxides alone it was hardly better than predicting no change. Barriers for electrons failed the same check (1.6 eV off, no better than no change), and oxynitrides, the interface's own dipole and the other properties are unchecked.", "properties": {"barrier for holes": {"bar": "missed, with an error in a change of 0.63 eV, where 0.5 was allowed and predicting no change gives 1.03", "least_change_taken_as_resolved": "0.65 eV"}}, "failed": {"barrier for electrons": "an error in a change of 1.63 eV, against a bar of 0.50 and 1.60 for predicting no change"}}, "caveats": ["The hybrid's gaps of these glasses can miss those of real films by about 2 eV either way. Silica's is 9.9 eV against a measured 8.9 (Afanas'ev and Stesmans, 2000), and MgO's barriers on GaN are 2.3 eV for holes and 0.1 for electrons, against a measured 1.2 and 2.8 (Supardan and colleagues, 2019)."], "why_null": "On GaN, this method put the conduction edge about 3 eV too low for MgO, and 1.5 eV too high for an oxide of Al and Ti, so it gives no barrier for electrons for insulators like those.", "caution": "Some of these results are doubtful; see the notes after them.", "against_photoemission": "This very pair wasn't compared. In the check's MgO on GaN, the insulator's conduction edge over the channel's valence edge is 2.91 eV below one group's measured value, and the barrier for holes is 1.12 eV above one group's measured value. This design may miss by another amount.", "quench_ps": 13.8, "barriers_ev": {"electrons": null, "holes": 1.485}, "r2scan_gap_at_one_k_point_ev": 2.12, "largest_force_left_ev_angstrom": 0.092, "structure_from_learned_potential": {"lattice_angstrom": [[9.567, 5.524, 0.0], [-9.567, 5.524, 0.0], [0.0, 0.0, 47.283]], "sites_fractional": [["Ga", 0.0087, 0.5072, 0.5931], ["Ga", 0.1686, 0.8348, 0.5944], ["Ga", 0.0058, 0.0048, 0.5946], ["Ga", 0.1721, 0.3365, 0.5955], ["Ga", 0.3377, 0.6673, 0.5936], ["Ga", 0.3343, 0.1654, 0.5938], ["Ga", 0.5015, 0.4984, 0.5931], ["Ga", 0.6677, 0.833, 0.5907], ["Ga", 0.5026, 0.0003, 0.5941], ["Ga", 0.666, 0.3331, 0.5934], ["Ga", 0.8357, 0.6663, 0.5943], ["Ga", 0.8391, 0.1699, 0.592], ["N", 0.173, 0.6718, 0.5798], ["N", 0.3358, 0.9997, 0.5804], ["N", 0.1699, 0.1692, 0.5803], ["N", 0.3353, 0.5001, 0.5799], ["N", 0.5016, 0.8355, 0.5791], ["N", 0.5003, 0.3315, 0.5796], ["N", 0.6695, 0.6653, 0.5796], ["N", 0.8382, 0.0019, 0.5797], ["N", 0.6692, 0.1673, 0.58], ["N", 0.8357, 0.4999, 0.5803], ["N", 0.0019, 0.8352, 0.5808], ["N", 0.0064, 0.3377, 0.5803], ["Ga", 0.1677, 0.6677, 0.5386], ["Ga", 0.3336, 0.9999, 0.5389], ["Ga", 0.1671, 0.1673, 0.539], ["Ga", 0.3334, 0.4998, 0.5388], ["Ga", 0.4994, 0.8336, 0.5382], ["Ga", 0.4999, 0.333, 0.5385], ["Ga", 0.6672, 0.6659, 0.5384], ["Ga", 0.8347, 0.0004, 0.5383], ["Ga", 0.6665, 0.1664, 0.5386], ["Ga", 0.8334, 0.4998, 0.5388], ["Ga", 0.0002, 0.8336, 0.5391], ["Ga", 0.0018, 0.3344, 0.5387], ["N", 0.0, 0.5, 0.5249], ["N", 0.1667, 0.8333, 0.5249], ["N", 0.0, 0.0, 0.5249], ["N", 0.1667, 0.3333, 0.5249], ["N", 0.3333, 0.6667, 0.5249], ["N", 0.3333, 0.1667, 0.5249], ["N", 0.5, 0.5, 0.5249], ["N", 0.6667, 0.8333, 0.5249], ["N", 0.5, 0.0, 0.5249], ["N", 0.6667, 0.3333, 0.5249], ["N", 0.8333, 0.6667, 0.5249], ["N", 0.8333, 0.1667, 0.5249], ["Ga", 0.0, 0.5, 0.4835], ["Ga", 0.1667, 0.8333, 0.4835], ["Ga", 0.0, 0.0, 0.4835], ["Ga", 0.1667, 0.3333, 0.4835], ["Ga", 0.3333, 0.6667, 0.4835], ["Ga", 0.3333, 0.1667, 0.4835], ["Ga", 0.5, 0.5, 0.4835], ["Ga", 0.6667, 0.8333, 0.4835], ["Ga", 0.5, 0.0, 0.4835], ["Ga", 0.6667, 0.3333, 0.4835], ["Ga", 0.8333, 0.6667, 0.4835], ["Ga", 0.8333, 0.1667, 0.4835], ["N", 0.1667, 0.6667, 0.47], ["N", 0.3333, 1.0, 0.47], ["N", 0.1667, 0.1667, 0.47], ["N", 0.3333, 0.5, 0.47], ["N", 0.5, 0.8333, 0.47], ["N", 0.5, 0.3333, 0.47], ["N", 0.6667, 0.6667, 0.47], ["N", 0.8333, 1.0, 0.47], ["N", 0.6667, 0.1667, 0.47], ["N", 0.8333, 0.5, 0.47], ["N", 0.0, 0.8333, 0.47], ["N", 1.0, 0.3333, 0.47], ["Ga", 0.1667, 0.6667, 0.4286], ["Ga", 0.3333, 1.0, 0.4286], ["Ga", 0.1667, 0.1667, 0.4286], ["Ga", 0.3333, 0.5, 0.4286], ["Ga", 0.5, 0.8333, 0.4286], ["Ga", 0.5, 0.3333, 0.4286], ["Ga", 0.6667, 0.6667, 0.4286], ["Ga", 0.8333, 1.0, 0.4286], ["Ga", 0.6667, 0.1667, 0.4286], ["Ga", 0.8333, 0.5, 0.4286], ["Ga", 0.0, 0.8333, 0.4286], ["Ga", 1.0, 0.3333, 0.4286], ["N", 0.0, 0.5, 0.4151], ["N", 0.1667, 0.8333, 0.4151], ["N", 0.0, 0.0, 0.4151], ["N", 0.1667, 0.3333, 0.4151], ["N", 0.3333, 0.6667, 0.4151], ["N", 0.3333, 0.1667, 0.4151], ["N", 0.5, 0.5, 0.4151], ["N", 0.6667, 0.8333, 0.4151], ["N", 0.5, 0.0, 0.4151], ["N", 0.6667, 0.3333, 0.4151], ["N", 0.8333, 0.6667, 0.4151], ["N", 0.8333, 0.1667, 0.4151], ["Ga", 0.0, 0.5, 0.3737], ["Ga", 0.1667, 0.8333, 0.3737], ["Ga", 0.0, 0.0, 0.3737], ["Ga", 0.1667, 0.3333, 0.3737], ["Ga", 0.3333, 0.6667, 0.3737], ["Ga", 0.3333, 0.1667, 0.3737], ["Ga", 0.5, 0.5, 0.3737], ["Ga", 0.6667, 0.8333, 0.3737], ["Ga", 0.5, 0.0, 0.3737], ["Ga", 0.6667, 0.3333, 0.3737], ["Ga", 0.8333, 0.6667, 0.3737], ["Ga", 0.8333, 0.1667, 0.3737], ["N", 0.1667, 0.6667, 0.3601], ["N", 0.3333, 1.0, 0.3601], ["N", 0.1667, 0.1667, 0.3601], ["N", 0.3333, 0.5, 0.3601], ["N", 0.5, 0.8333, 0.3601], ["N", 0.5, 0.3333, 0.3601], ["N", 0.6667, 0.6667, 0.3601], ["N", 0.8333, 1.0, 0.3601], ["N", 0.6667, 0.1667, 0.3601], ["N", 0.8333, 0.5, 0.3601], ["N", 0.0, 0.8333, 0.3601], ["N", 1.0, 0.3333, 0.3601], ["H", 0.3333, 1.0, 0.3386], ["H", 0.1667, 0.1667, 0.3386], ["H", 0.3333, 0.5, 0.3386], ["H", 0.5, 0.8333, 0.3386], ["H", 0.6667, 0.6667, 0.3386], ["H", 0.6667, 0.1667, 0.3386], ["H", 0.8333, 0.5, 0.3386], ["H", 0.0, 0.8333, 0.3386], ["H", 1.0, 0.3333, 0.3386], ["Ga", 0.9969, 0.4993, 0.9984], ["Ga", 0.1671, 0.8321, 0.0075], ["Ga", 0.0004, 0.0048, 0.9991], ["Ga", 0.1689, 0.3387, 0.0006], ["Ga", 0.337, 0.6637, 0.0001], ["Ga", 0.3296, 0.1658, 0.9998], ["Ga", 0.4964, 0.4972, 0.0007], ["Ga", 0.6688, 0.8348, 0.0014], ["Ga", 0.5021, 0.9935, 0.9988], ["Ga", 0.6625, 0.33, 0.9996], ["Ga", 0.8322, 0.664, 0.9987], ["Ga", 0.8332, 0.1643, 0.9998], ["N", 0.1664, 0.664, 0.0131], ["N", 0.3355, 0.9998, 0.0131], ["N", 0.1656, 0.1679, 0.0137], ["N", 0.3338, 0.4999, 0.0152], ["N", 0.4992, 0.8307, 0.0144], ["N", 0.4971, 0.329, 0.0139], ["N", 0.6672, 0.6645, 0.0134], ["N", 0.8361, 0.0012, 0.0146], ["N", 0.6645, 0.1634, 0.013], ["N", 0.8313, 0.4984, 0.0129], ["N", 0.9993, 0.8342, 0.0127], ["N", 0.9994, 0.3358, 0.0134], ["Ga", 0.1666, 0.6638, 0.0554], ["Ga", 0.3362, 0.0023, 0.0554], ["Ga", 0.1666, 0.1672, 0.0547], ["Ga", 0.3336, 0.4998, 0.0555], ["Ga", 0.5, 0.8331, 0.0551], ["Ga", 0.5, 0.333, 0.0549], ["Ga", 0.6666, 0.6661, 0.0546], ["Ga", 0.8338, 0.0007, 0.0551], ["Ga", 0.6668, 0.1664, 0.0544], ["Ga", 0.8331, 0.4997, 0.0543], ["Ga", 0.9977, 0.8337, 0.0552], ["Ga", 0.9998, 0.3335, 0.0545], ["N", 0.0, 0.5, 0.0685], ["N", 0.1667, 0.8333, 0.0685], ["N", 0.0, 0.0, 0.0685], ["N", 0.1667, 0.3333, 0.0685], ["N", 0.3333, 0.6667, 0.0685], ["N", 0.3333, 0.1667, 0.0685], ["N", 0.5, 0.5, 0.0685], ["N", 0.6667, 0.8333, 0.0685], ["N", 0.5, 0.0, 0.0685], ["N", 0.6667, 0.3333, 0.0685], ["N", 0.8333, 0.6667, 0.0685], ["N", 0.8333, 0.1667, 0.0685], ["Ga", 0.0, 0.5, 0.1099], ["Ga", 0.1667, 0.8333, 0.1099], ["Ga", 0.0, 0.0, 0.1099], ["Ga", 0.1667, 0.3333, 0.1099], ["Ga", 0.3333, 0.6667, 0.1099], ["Ga", 0.3333, 0.1667, 0.1099], ["Ga", 0.5, 0.5, 0.1099], ["Ga", 0.6667, 0.8333, 0.1099], ["Ga", 0.5, 0.0, 0.1099], ["Ga", 0.6667, 0.3333, 0.1099], ["Ga", 0.8333, 0.6667, 0.1099], ["Ga", 0.8333, 0.1667, 0.1099], ["N", 0.1667, 0.6667, 0.1234], ["N", 0.3333, 1.0, 0.1234], ["N", 0.1667, 0.1667, 0.1234], ["N", 0.3333, 0.5, 0.1234], ["N", 0.5, 0.8333, 0.1234], ["N", 0.5, 0.3333, 0.1234], ["N", 0.6667, 0.6667, 0.1234], ["N", 0.8333, 1.0, 0.1234], ["N", 0.6667, 0.1667, 0.1234], ["N", 0.8333, 0.5, 0.1234], ["N", 0.0, 0.8333, 0.1234], ["N", 1.0, 0.3333, 0.1234], ["Ga", 0.1667, 0.6667, 0.1648], ["Ga", 0.3333, 1.0, 0.1648], ["Ga", 0.1667, 0.1667, 0.1648], ["Ga", 0.3333, 0.5, 0.1648], ["Ga", 0.5, 0.8333, 0.1648], ["Ga", 0.5, 0.3333, 0.1648], ["Ga", 0.6667, 0.6667, 0.1648], ["Ga", 0.8333, 1.0, 0.1648], ["Ga", 0.6667, 0.1667, 0.1648], ["Ga", 0.8333, 0.5, 0.1648], ["Ga", 0.0, 0.8333, 0.1648], ["Ga", 1.0, 0.3333, 0.1648], ["N", 0.0, 0.5, 0.1783], ["N", 0.1667, 0.8333, 0.1783], ["N", 0.0, 0.0, 0.1783], ["N", 0.1667, 0.3333, 0.1783], ["N", 0.3333, 0.6667, 0.1783], ["N", 0.3333, 0.1667, 0.1783], ["N", 0.5, 0.5, 0.1783], ["N", 0.6667, 0.8333, 0.1783], ["N", 0.5, 0.0, 0.1783], ["N", 0.6667, 0.3333, 0.1783], ["N", 0.8333, 0.6667, 0.1783], ["N", 0.8333, 0.1667, 0.1783], ["Ga", 0.0, 0.5, 0.2197], ["Ga", 0.1667, 0.8333, 0.2197], ["Ga", 0.0, 0.0, 0.2197], ["Ga", 0.1667, 0.3333, 0.2197], ["Ga", 0.3333, 0.6667, 0.2197], ["Ga", 0.3333, 0.1667, 0.2197], ["Ga", 0.5, 0.5, 0.2197], ["Ga", 0.6667, 0.8333, 0.2197], ["Ga", 0.5, 0.0, 0.2197], ["Ga", 0.6667, 0.3333, 0.2197], ["Ga", 0.8333, 0.6667, 0.2197], ["Ga", 0.8333, 0.1667, 0.2197], ["N", 0.1667, 0.6667, 0.2332], ["N", 0.3333, 1.0, 0.2332], ["N", 0.1667, 0.1667, 0.2332], ["N", 0.3333, 0.5, 0.2332], ["N", 0.5, 0.8333, 0.2332], ["N", 0.5, 0.3333, 0.2332], ["N", 0.6667, 0.6667, 0.2332], ["N", 0.8333, 1.0, 0.2332], ["N", 0.6667, 0.1667, 0.2332], ["N", 0.8333, 0.5, 0.2332], ["N", 0.0, 0.8333, 0.2332], ["N", 1.0, 0.3333, 0.2332], ["H", 0.3333, 1.0, 0.2548], ["H", 0.1667, 0.1667, 0.2548], ["H", 0.3333, 0.5, 0.2548], ["H", 0.5, 0.8333, 0.2548], ["H", 0.6667, 0.6667, 0.2548], ["H", 0.6667, 0.1667, 0.2548], ["H", 0.8333, 0.5, 0.2548], ["H", 0.0, 0.8333, 0.2548], ["H", 1.0, 0.3333, 0.2548], ["Y", 0.4796, 0.1345, 0.9364], ["Y", 0.8269, 0.4013, 0.7202], ["O", 0.8826, 0.3593, 0.7691], ["O", 0.9029, 0.2827, 0.6893], ["O", 0.2991, 0.0167, 0.9094], ["O", 0.8433, 0.1726, 0.6318], ["Mg", 0.1511, 0.6573, 0.7227], ["O", 0.9754, 0.604, 0.7408], ["O", 0.5857, 0.2136, 0.7967], ["O", 0.4808, 0.4732, 0.9626], ["Mg", 0.7338, 0.6948, 0.8129], ["O", 0.6493, 0.0562, 0.8366], ["O", 0.1639, 0.8335, 0.634], ["O", 0.499, 0.3348, 0.6776], ["O", 0.6596, 0.1835, 0.9032], ["O", 0.0007, 0.5167, 0.959], ["O", 0.4418, 0.7675, 0.695], ["Y", 0.6471, 0.5224, 0.9342], ["Y", 0.3222, 0.1923, 0.8795], ["Mg", 0.3836, 0.4561, 0.7779], ["O", 0.9449, 0.1255, 0.7359], ["O", 0.7468, 0.7391, 0.8535], ["O", 0.1787, 0.3278, 0.6346], ["Y", 0.8495, 0.3602, 0.6519], ["Mg", 0.1708, 0.5253, 0.9406], ["O", 0.4702, 0.5419, 0.7415], ["O", 0.6483, 0.4192, 0.7408], ["Mg", 0.6609, 0.5894, 0.7567], ["O", 0.1298, 0.7532, 0.6889], ["Mg", 0.6461, 0.3379, 0.8837], ["O", 0.5, 0.4929, 0.632], ["Mg", 0.6813, 0.06, 0.8775], ["O", 0.3877, 0.014, 0.6819], ["O", 0.6624, 0.7172, 0.9187], ["Mg", 0.0019, 0.6653, 0.6543], ["Y", 0.1897, 0.0008, 0.6647], ["O", 0.1701, 0.493, 0.7262], ["O", 0.8542, 0.0353, 0.8717], ["O", 0.211, 0.7026, 0.9166], ["Y", 0.5489, 0.8251, 0.8345], ["Mg", 0.7861, 0.1042, 0.7125], ["Y", 0.9754, 0.838, 0.8641], ["Y", 0.5065, 0.8004, 0.9361], ["O", 0.6471, 0.9302, 0.7362], ["Y", 0.9477, 0.7621, 0.721], ["O", 0.3143, 0.7683, 0.7486], ["Mg", 0.4973, 0.1728, 0.6538], ["O", 0.9842, 0.9265, 0.8215], ["Mg", 0.1272, 0.3468, 0.8203], ["Mg", 0.6387, 0.7984, 0.7053], ["Mg", 0.1681, 0.0825, 0.8252], ["O", 0.2293, 0.9914, 0.8557], ["O", 0.2326, 0.4895, 0.792], ["Mg", 0.022, 0.1966, 0.9441], ["O", 0.842, 0.6741, 0.9594], ["O", 0.3115, 0.1497, 0.9607], ["Y", 0.829, 0.3225, 0.935], ["O", 0.5118, 0.259, 0.8516], ["Mg", 0.3223, 0.321, 0.9431], ["O", 0.1921, 0.2458, 0.8472], ["Mg", 0.8654, 0.0097, 0.8268], ["Mg", 0.7094, 0.8207, 0.8851], ["Mg", 0.5102, 0.6595, 0.6481], ["Mg", 0.2491, 0.0935, 0.7623], ["Y", 0.0372, 0.2492, 0.8785], ["O", 0.1794, 0.3536, 0.9619], ["O", 0.708, 0.8615, 0.8037], ["Mg", 0.9079, 0.5516, 0.781], ["O", 0.0229, 0.3472, 0.9159], ["Y", 0.8056, 0.2604, 0.8108], ["O", 0.0051, 0.3795, 0.8457], ["Mg", 0.6048, 0.3812, 0.8175], ["Mg", 0.0009, 0.5621, 0.8396], ["Y", 0.3287, 0.8087, 0.6601], ["Y", 0.4289, 0.334, 0.7193], ["Mg", 0.6588, 0.503, 0.6586], ["O", 0.8513, 0.1775, 0.9615], ["O", 0.2523, 0.0217, 0.7978], ["O", 0.643, 0.6665, 0.6769], ["O", 0.6803, 0.8523, 0.9636], ["Y", 0.8269, 0.8359, 0.6563], ["O", 0.8436, 0.6956, 0.7807], ["O", 0.6581, 0.3281, 0.633], ["O", 0.4048, 0.1324, 0.7395], ["O", 0.379, 0.8262, 0.8177], ["Y", 0.0737, 0.3323, 0.7567], ["O", 0.343, 0.6523, 0.9619], ["Mg", 0.2404, 0.8431, 0.8864], ["O", 0.0595, 0.9449, 0.7503], ["O", 0.493, 0.9738, 0.9598], ["Y", 0.9965, 0.6625, 0.9221], ["O", 0.6624, 0.8341, 0.6296], ["O", 0.7685, 0.9824, 0.6799], ["O", 0.9587, 0.18, 0.8029], ["O", 0.9823, 0.8558, 0.9119], ["O", 0.5608, 0.5165, 0.7994], ["O", 0.2501, 0.2703, 0.7577], ["O", 0.0005, 0.0126, 0.9597], ["O", 0.204, 0.2029, 0.6883], ["Y", 0.0166, 0.1893, 0.6624], ["Y", 0.427, 0.0457, 0.8233], ["Mg", 0.8332, 0.8394, 0.9435], ["O", 0.7983, 0.4824, 0.908], ["Mg", 0.0782, 0.0823, 0.7193], ["O", 0.3332, 0.1588, 0.6331], ["O", 0.0453, 0.6952, 0.8718], ["O", 0.6652, 0.1768, 0.7253], ["O", 0.3567, 0.6732, 0.6321], ["O", 0.8384, 0.6652, 0.6339], ["Mg", 0.1446, 0.0222, 0.932], ["Mg", 0.6786, 0.0025, 0.6459], ["Mg", 0.0482, 0.8385, 0.7906], ["O", 0.7585, 0.7601, 0.7321], ["Y", 0.463, 0.9658, 0.7233], ["O", 0.8081, 0.4577, 0.8229], ["O", 0.0765, 0.6759, 0.8035], ["O", 0.838, 0.5184, 0.6811], ["O", 0.4873, 0.3273, 0.9107], ["O", 0.9969, 0.9272, 0.6898], ["Mg", 0.5903, 0.2357, 0.7566], ["O", 0.0118, 0.0144, 0.6345], ["O", 0.5532, 0.8592, 0.8838], ["Y", 0.812, 0.9306, 0.7611], ["O", 0.6553, 0.3248, 0.9604], ["Mg", 0.2506, 0.6922, 0.7884], ["Mg", 0.3468, 0.3268, 0.6513], ["Mg", 0.3688, 0.6333, 0.7289], ["O", 0.5112, 0.0051, 0.6341], ["O", 0.1675, 0.197, 0.9121], ["O", 0.0199, 0.5251, 0.632]]}, "structure_after_r2scan": {"lattice_angstrom": [[9.567, 5.524, 0.0], [-9.567, 5.524, 0.0], [0.0, 0.0, 47.283]], "sites_fractional": [["Ga", 0.0049, 0.5059, 0.593], ["Ga", 0.1651, 0.834, 0.5942], ["Ga", 0.0023, 0.0039, 0.5948], ["Ga", 0.1688, 0.3359, 0.5954], ["Ga", 0.3345, 0.667, 0.5934], ["Ga", 0.3306, 0.1643, 0.5935], ["Ga", 0.4983, 0.4978, 0.5928], ["Ga", 0.665, 0.8326, 0.5904], ["Ga", 0.499, 0.9994, 0.5939], ["Ga", 0.6625, 0.332, 0.5932], ["Ga", 0.8325, 0.6658, 0.5942], ["Ga", 0.8359, 0.1691, 0.592], ["N", 0.1695, 0.6709, 0.5797], ["N", 0.3326, 0.999, 0.5803], ["N", 0.1664, 0.1684, 0.5802], ["N", 0.3324, 0.4998, 0.5797], ["N", 0.4989, 0.835, 0.5789], ["N", 0.4971, 0.3307, 0.5795], ["N", 0.6667, 0.6648, 0.5795], ["N", 0.8357, 0.0017, 0.5797], ["N", 0.6663, 0.1666, 0.5799], ["N", 0.8325, 0.4993, 0.5803], ["N", 0.9988, 0.8348, 0.5807], ["N", 0.0033, 0.337, 0.5803], ["Ga", 0.1675, 0.6677, 0.5387], ["Ga", 0.3332, 0.9997, 0.5389], ["Ga", 0.1666, 0.1672, 0.5391], ["Ga", 0.3327, 0.4996, 0.5388], ["Ga", 0.4992, 0.8337, 0.5382], ["Ga", 0.4994, 0.3328, 0.5385], ["Ga", 0.6669, 0.6658, 0.5384], ["Ga", 0.8346, 0.0005, 0.5384], ["Ga", 0.6662, 0.1665, 0.5387], ["Ga", 0.8331, 0.5, 0.5389], ["Ga", 0.9999, 0.8338, 0.5392], ["Ga", 0.0014, 0.3343, 0.5389], ["N", 0.0, 0.5, 0.5249], ["N", 0.1667, 0.8333, 0.5249], ["N", 0.0, 0.0, 0.5249], ["N", 0.1667, 0.3333, 0.5249], ["N", 0.3333, 0.6667, 0.5249], ["N", 0.3333, 0.1667, 0.5249], ["N", 0.5, 0.5, 0.5249], ["N", 0.6667, 0.8333, 0.5249], ["N", 0.5, 0.0, 0.5249], ["N", 0.6667, 0.3333, 0.5249], ["N", 0.8333, 0.6667, 0.5249], ["N", 0.8333, 0.1667, 0.5249], ["Ga", 0.0, 0.5, 0.4835], ["Ga", 0.1667, 0.8333, 0.4835], ["Ga", 0.0, 0.0, 0.4835], ["Ga", 0.1667, 0.3333, 0.4835], ["Ga", 0.3333, 0.6667, 0.4835], ["Ga", 0.3333, 0.1667, 0.4835], ["Ga", 0.5, 0.5, 0.4835], ["Ga", 0.6667, 0.8333, 0.4835], ["Ga", 0.5, 0.0, 0.4835], ["Ga", 0.6667, 0.3333, 0.4835], ["Ga", 0.8333, 0.6667, 0.4835], ["Ga", 0.8333, 0.1667, 0.4835], ["N", 0.1667, 0.6667, 0.47], ["N", 0.3333, 1.0, 0.47], ["N", 0.1667, 0.1667, 0.47], ["N", 0.3333, 0.5, 0.47], ["N", 0.5, 0.8333, 0.47], ["N", 0.5, 0.3333, 0.47], ["N", 0.6667, 0.6667, 0.47], ["N", 0.8333, 1.0, 0.47], ["N", 0.6667, 0.1667, 0.47], ["N", 0.8333, 0.5, 0.47], ["N", 0.0, 0.8333, 0.47], ["N", 1.0, 0.3333, 0.47], ["Ga", 0.1667, 0.6667, 0.4286], ["Ga", 0.3333, 1.0, 0.4286], ["Ga", 0.1667, 0.1667, 0.4286], ["Ga", 0.3333, 0.5, 0.4286], ["Ga", 0.5, 0.8333, 0.4286], ["Ga", 0.5, 0.3333, 0.4286], ["Ga", 0.6667, 0.6667, 0.4286], ["Ga", 0.8333, 1.0, 0.4286], ["Ga", 0.6667, 0.1667, 0.4286], ["Ga", 0.8333, 0.5, 0.4286], ["Ga", 0.0, 0.8333, 0.4286], ["Ga", 1.0, 0.3333, 0.4286], ["N", 0.0, 0.5, 0.4151], ["N", 0.1667, 0.8333, 0.4151], ["N", 0.0, 0.0, 0.4151], ["N", 0.1667, 0.3333, 0.4151], ["N", 0.3333, 0.6667, 0.4151], ["N", 0.3333, 0.1667, 0.4151], ["N", 0.5, 0.5, 0.4151], ["N", 0.6667, 0.8333, 0.4151], ["N", 0.5, 0.0, 0.4151], ["N", 0.6667, 0.3333, 0.4151], ["N", 0.8333, 0.6667, 0.4151], ["N", 0.8333, 0.1667, 0.4151], ["Ga", 0.0, 0.5, 0.3737], ["Ga", 0.1667, 0.8333, 0.3737], ["Ga", 0.0, 0.0, 0.3737], ["Ga", 0.1667, 0.3333, 0.3737], ["Ga", 0.3333, 0.6667, 0.3737], ["Ga", 0.3333, 0.1667, 0.3737], ["Ga", 0.5, 0.5, 0.3737], ["Ga", 0.6667, 0.8333, 0.3737], ["Ga", 0.5, 0.0, 0.3737], ["Ga", 0.6667, 0.3333, 0.3737], ["Ga", 0.8333, 0.6667, 0.3737], ["Ga", 0.8333, 0.1667, 0.3737], ["N", 0.1667, 0.6667, 0.3601], ["N", 0.3333, 1.0, 0.3601], ["N", 0.1667, 0.1667, 0.3601], ["N", 0.3333, 0.5, 0.3601], ["N", 0.5, 0.8333, 0.3601], ["N", 0.5, 0.3333, 0.3601], ["N", 0.6667, 0.6667, 0.3601], ["N", 0.8333, 1.0, 0.3601], ["N", 0.6667, 0.1667, 0.3601], ["N", 0.8333, 0.5, 0.3601], ["N", 0.0, 0.8333, 0.3601], ["N", 1.0, 0.3333, 0.3601], ["H", 0.3333, 1.0, 0.3386], ["H", 0.1667, 0.1667, 0.3386], ["H", 0.3333, 0.5, 0.3386], ["H", 0.5, 0.8333, 0.3386], ["H", 0.6667, 0.6667, 0.3386], ["H", 0.6667, 0.1667, 0.3386], ["H", 0.8333, 0.5, 0.3386], ["H", 0.0, 0.8333, 0.3386], ["H", 1.0, 0.3333, 0.3386], ["Ga", 0.9957, 0.4992, 0.9981], ["Ga", 0.1673, 0.8328, 0.0072], ["Ga", 1.0, 0.0049, 0.9988], ["Ga", 0.1687, 0.3392, 0.0002], ["Ga", 0.3364, 0.664, 0.9997], ["Ga", 0.3286, 0.1657, 0.9996], ["Ga", 0.4956, 0.4972, 0.0003], ["Ga", 0.6686, 0.8354, 0.0009], ["Ga", 0.5016, 0.9939, 0.9986], ["Ga", 0.6616, 0.3296, 0.9994], ["Ga", 0.8318, 0.6637, 0.9984], ["Ga", 0.8331, 0.1647, 0.9995], ["N", 0.1657, 0.664, 0.0129], ["N", 0.3357, 0.0006, 0.013], ["N", 0.1651, 0.1683, 0.0134], ["N", 0.3334, 0.5002, 0.0149], ["N", 0.499, 0.8311, 0.0141], ["N", 0.4965, 0.3292, 0.0137], ["N", 0.6668, 0.6647, 0.013], ["N", 0.8359, 0.0016, 0.0143], ["N", 0.6646, 0.1636, 0.0128], ["N", 0.8305, 0.4981, 0.0127], ["N", 0.9991, 0.8343, 0.0125], ["N", 0.9994, 0.3363, 0.0132], ["Ga", 0.1665, 0.6637, 0.0552], ["Ga", 0.3362, 0.0025, 0.0553], ["Ga", 0.1663, 0.1672, 0.0546], ["Ga", 0.3335, 0.4997, 0.0553], ["Ga", 0.5, 0.8332, 0.0549], ["Ga", 0.4999, 0.3332, 0.0547], ["Ga", 0.6663, 0.6661, 0.0544], ["Ga", 0.8338, 0.0008, 0.0549], ["Ga", 0.6668, 0.1664, 0.0542], ["Ga", 0.8328, 0.4995, 0.0542], ["Ga", 0.9974, 0.8336, 0.0551], ["Ga", 0.9999, 0.3335, 0.0543], ["N", 0.0, 0.5, 0.0685], ["N", 0.1667, 0.8333, 0.0685], ["N", 0.0, 0.0, 0.0685], ["N", 0.1667, 0.3333, 0.0685], ["N", 0.3333, 0.6667, 0.0685], ["N", 0.3333, 0.1667, 0.0685], ["N", 0.5, 0.5, 0.0685], ["N", 0.6667, 0.8333, 0.0685], ["N", 0.5, 0.0, 0.0685], ["N", 0.6667, 0.3333, 0.0685], ["N", 0.8333, 0.6667, 0.0685], ["N", 0.8333, 0.1667, 0.0685], ["Ga", 0.0, 0.5, 0.1099], ["Ga", 0.1667, 0.8333, 0.1099], ["Ga", 0.0, 0.0, 0.1099], ["Ga", 0.1667, 0.3333, 0.1099], ["Ga", 0.3333, 0.6667, 0.1099], ["Ga", 0.3333, 0.1667, 0.1099], ["Ga", 0.5, 0.5, 0.1099], ["Ga", 0.6667, 0.8333, 0.1099], ["Ga", 0.5, 0.0, 0.1099], ["Ga", 0.6667, 0.3333, 0.1099], ["Ga", 0.8333, 0.6667, 0.1099], ["Ga", 0.8333, 0.1667, 0.1099], ["N", 0.1667, 0.6667, 0.1234], ["N", 0.3333, 1.0, 0.1234], ["N", 0.1667, 0.1667, 0.1234], ["N", 0.3333, 0.5, 0.1234], ["N", 0.5, 0.8333, 0.1234], ["N", 0.5, 0.3333, 0.1234], ["N", 0.6667, 0.6667, 0.1234], ["N", 0.8333, 1.0, 0.1234], ["N", 0.6667, 0.1667, 0.1234], ["N", 0.8333, 0.5, 0.1234], ["N", 0.0, 0.8333, 0.1234], ["N", 1.0, 0.3333, 0.1234], ["Ga", 0.1667, 0.6667, 0.1648], ["Ga", 0.3333, 1.0, 0.1648], ["Ga", 0.1667, 0.1667, 0.1648], ["Ga", 0.3333, 0.5, 0.1648], ["Ga", 0.5, 0.8333, 0.1648], ["Ga", 0.5, 0.3333, 0.1648], ["Ga", 0.6667, 0.6667, 0.1648], ["Ga", 0.8333, 1.0, 0.1648], ["Ga", 0.6667, 0.1667, 0.1648], ["Ga", 0.8333, 0.5, 0.1648], ["Ga", 0.0, 0.8333, 0.1648], ["Ga", 1.0, 0.3333, 0.1648], ["N", 0.0, 0.5, 0.1783], ["N", 0.1667, 0.8333, 0.1783], ["N", 0.0, 0.0, 0.1783], ["N", 0.1667, 0.3333, 0.1783], ["N", 0.3333, 0.6667, 0.1783], ["N", 0.3333, 0.1667, 0.1783], ["N", 0.5, 0.5, 0.1783], ["N", 0.6667, 0.8333, 0.1783], ["N", 0.5, 0.0, 0.1783], ["N", 0.6667, 0.3333, 0.1783], ["N", 0.8333, 0.6667, 0.1783], ["N", 0.8333, 0.1667, 0.1783], ["Ga", 0.0, 0.5, 0.2197], ["Ga", 0.1667, 0.8333, 0.2197], ["Ga", 0.0, 0.0, 0.2197], ["Ga", 0.1667, 0.3333, 0.2197], ["Ga", 0.3333, 0.6667, 0.2197], ["Ga", 0.3333, 0.1667, 0.2197], ["Ga", 0.5, 0.5, 0.2197], ["Ga", 0.6667, 0.8333, 0.2197], ["Ga", 0.5, 0.0, 0.2197], ["Ga", 0.6667, 0.3333, 0.2197], ["Ga", 0.8333, 0.6667, 0.2197], ["Ga", 0.8333, 0.1667, 0.2197], ["N", 0.1667, 0.6667, 0.2332], ["N", 0.3333, 1.0, 0.2332], ["N", 0.1667, 0.1667, 0.2332], ["N", 0.3333, 0.5, 0.2332], ["N", 0.5, 0.8333, 0.2332], ["N", 0.5, 0.3333, 0.2332], ["N", 0.6667, 0.6667, 0.2332], ["N", 0.8333, 1.0, 0.2332], ["N", 0.6667, 0.1667, 0.2332], ["N", 0.8333, 0.5, 0.2332], ["N", 0.0, 0.8333, 0.2332], ["N", 1.0, 0.3333, 0.2332], ["H", 0.3333, 1.0, 0.2548], ["H", 0.1667, 0.1667, 0.2548], ["H", 0.3333, 0.5, 0.2548], ["H", 0.5, 0.8333, 0.2548], ["H", 0.6667, 0.6667, 0.2548], ["H", 0.6667, 0.1667, 0.2548], ["H", 0.8333, 0.5, 0.2548], ["H", 0.0, 0.8333, 0.2548], ["H", 1.0, 0.3333, 0.2548], ["Y", 0.4735, 0.1318, 0.9362], ["Y", 0.8147, 0.3953, 0.72], ["O", 0.8682, 0.3503, 0.7688], ["O", 0.8922, 0.2779, 0.6892], ["O", 0.2937, 0.0134, 0.9092], ["O", 0.8371, 0.1709, 0.6317], ["Mg", 0.137, 0.6514, 0.7227], ["O", 0.9611, 0.5971, 0.7406], ["O", 0.5716, 0.2045, 0.7962], ["O", 0.476, 0.4705, 0.9623], ["Mg", 0.7189, 0.6862, 0.8127], ["O", 0.6334, 0.0482, 0.8366], ["O", 0.1564, 0.8308, 0.6337], ["O", 0.4891, 0.3315, 0.6772], ["O", 0.6518, 0.1802, 0.903], ["O", 0.9952, 0.5128, 0.9587], ["O", 0.4285, 0.7608, 0.6951], ["Y", 0.6428, 0.519, 0.9342], ["Y", 0.313, 0.1874, 0.8792], ["Mg", 0.3669, 0.4446, 0.7775], ["O", 0.9317, 0.1191, 0.7354], ["O", 0.7368, 0.735, 0.8532], ["O", 0.172, 0.3256, 0.6344], ["Y", 0.8401, 0.3573, 0.6521], ["Mg", 0.1654, 0.5217, 0.9406], ["O", 0.4536, 0.5316, 0.741], ["O", 0.6361, 0.4131, 0.7405], ["Mg", 0.6447, 0.5814, 0.7567], ["O", 0.1191, 0.7469, 0.6886], ["Mg", 0.6364, 0.3336, 0.8835], ["O", 0.4929, 0.4914, 0.6316], ["Mg", 0.6694, 0.0544, 0.8773], ["O", 0.3766, 0.0092, 0.6815], ["O", 0.6568, 0.7129, 0.9185], ["Mg", 0.9916, 0.6619, 0.6542], ["Y", 0.1791, 0.9975, 0.6646], ["O", 0.1547, 0.4858, 0.7256], ["O", 0.8436, 0.0316, 0.8716], ["O", 0.2042, 0.6979, 0.916], ["Y", 0.5358, 0.8183, 0.8348], ["Mg", 0.7733, 0.0988, 0.7123], ["Y", 0.9663, 0.8302, 0.8637], ["Y", 0.503, 0.799, 0.9359], ["O", 0.634, 0.9269, 0.7363], ["Y", 0.9301, 0.7539, 0.7212], ["O", 0.3003, 0.7606, 0.7486], ["Mg", 0.4878, 0.1689, 0.6537], ["O", 0.9726, 0.9192, 0.8215], ["Mg", 0.1111, 0.3351, 0.8197], ["Mg", 0.6262, 0.7944, 0.7054], ["Mg", 0.1563, 0.0747, 0.8248], ["O", 0.2202, 0.9865, 0.8554], ["O", 0.2165, 0.4786, 0.7914], ["Mg", 0.0186, 0.1948, 0.9436], ["O", 0.8388, 0.6715, 0.9591], ["O", 0.3066, 0.1464, 0.9606], ["Y", 0.8227, 0.3188, 0.9347], ["O", 0.5009, 0.2536, 0.8515], ["Mg", 0.3183, 0.3174, 0.9427], ["O", 0.1797, 0.2376, 0.8468], ["Mg", 0.8525, 0.0004, 0.8269], ["Mg", 0.7021, 0.8175, 0.8851], ["Mg", 0.5023, 0.6578, 0.6479], ["Mg", 0.2362, 0.0849, 0.7622], ["Y", 0.0273, 0.2446, 0.8782], ["O", 0.1764, 0.3516, 0.9613], ["O", 0.6938, 0.8538, 0.8038], ["Mg", 0.8925, 0.5432, 0.7808], ["O", 0.0155, 0.344, 0.9155], ["Y", 0.791, 0.2517, 0.8105], ["O", 0.9918, 0.3706, 0.8452], ["Mg", 0.5913, 0.3729, 0.8171], ["Mg", 0.9889, 0.5537, 0.8392], ["Y", 0.317, 0.8038, 0.6603], ["Y", 0.4165, 0.3262, 0.7189], ["Mg", 0.6497, 0.5002, 0.6586], ["O", 0.8488, 0.1759, 0.9612], ["O", 0.24, 0.0127, 0.7976], ["O", 0.6342, 0.6644, 0.6769], ["O", 0.678, 0.8514, 0.963], ["Y", 0.8186, 0.8344, 0.6567], ["O", 0.8286, 0.6872, 0.7806], ["O", 0.6498, 0.3248, 0.6326], ["O", 0.3911, 0.1246, 0.7389], ["O", 0.3654, 0.8174, 0.8177], ["Y", 0.0587, 0.3249, 0.7561], ["O", 0.3384, 0.6511, 0.9614], ["Mg", 0.2334, 0.8395, 0.8862], ["O", 0.0458, 0.9366, 0.7503], ["O", 0.4893, 0.9726, 0.9596], ["Y", 0.9907, 0.657, 0.9213], ["O", 0.6561, 0.8328, 0.6293], ["O", 0.7553, 0.9769, 0.6799], ["O", 0.942, 0.1685, 0.8023], ["O", 0.9774, 0.851, 0.9113], ["O", 0.5454, 0.5068, 0.7989], ["O", 0.2333, 0.2596, 0.7569], ["O", 0.9966, 0.01, 0.9594], ["O", 0.1941, 0.1976, 0.6883], ["Y", 0.0107, 0.1902, 0.6627], ["Y", 0.4141, 0.0375, 0.8231], ["Mg", 0.8296, 0.8359, 0.9432], ["O", 0.7909, 0.4782, 0.9075], ["Mg", 0.0667, 0.0768, 0.7196], ["O", 0.3247, 0.1558, 0.6328], ["O", 0.0378, 0.689, 0.8713], ["O", 0.6507, 0.1713, 0.7241], ["O", 0.3502, 0.6731, 0.6318], ["O", 0.8306, 0.6648, 0.6337], ["Mg", 0.1385, 0.0185, 0.9316], ["Mg", 0.6706, 0.0007, 0.6457], ["Mg", 0.0337, 0.8299, 0.7904], ["O", 0.7431, 0.7546, 0.7325], ["Y", 0.4492, 0.9594, 0.7231], ["O", 0.7948, 0.4492, 0.8224], ["O", 0.062, 0.6674, 0.8031], ["O", 0.8273, 0.5141, 0.6808], ["O", 0.479, 0.3246, 0.9105], ["O", 0.9866, 0.9215, 0.6901], ["Mg", 0.5772, 0.2288, 0.7561], ["O", 0.0039, 0.0127, 0.6346], ["O", 0.5437, 0.8531, 0.884], ["Y", 0.7989, 0.9265, 0.7612], ["O", 0.6506, 0.3226, 0.9602], ["Mg", 0.2363, 0.6841, 0.7883], ["Mg", 0.3397, 0.3249, 0.651], ["Mg", 0.3539, 0.6255, 0.7287], ["O", 0.5034, 0.0023, 0.6337], ["O", 0.1598, 0.1931, 0.9115], ["O", 0.0101, 0.5218, 0.6319]]}, "definitions": "The barrier for holes is the channel's valence edge less the insulator's, and that for electrons is the insulator's conduction edge less the channel's. By our own rule, the glass's valence edge passes over one filled level for every 20 anions, which in oxides usually puts it 0.2 to 0.7 eV under the highest, and with nitrogen can put it further. Its conduction edge passes over up to as many empty levels that are spread over fewer than ten atoms.", "notes_on_the_results": {"known_limit": "Against 12 measured cases on GaN and SiC, ten of this method's conduction edges were within about 0.8 eV, as often high as low. MgO's was about 3 eV too low, and that of an oxide of Al and Ti 1.5 eV too high. So a change in the barrier for electrons between insulators was no better than predicting none. "}, "run_times": ["r²SCAN and HSE06 on the channel's crystal (4 atoms): 11 s on 16 vCPUs (Intel Xeon).", "melt, quench and vibrations of the glass with PET-MAD, 6 runs (110 atoms): 3,032 to 3,095 s each on 4 vCPUs (AMD EPYC).", "r²SCAN relaxation of the glass in the DFT code, 6 runs (110 atoms): 83 to 278 s each on 16 vCPUs (AMD EPYC, Intel Xeon).", "levels of the glass in the DFT code, once with HSE06 and twice with dielectric-dependent PBE0, 6 runs (110 atoms): 227 to 669 s each on 16 vCPUs (AMD EPYC, Intel Xeon).", "melt and quench of the insulator on the channel with PET-MAD, 10 runs (298 atoms): 686 to 2,311 s each on 16 vCPUs (AMD EPYC, Intel Xeon).", "r²SCAN relaxation of the stack in the DFT code, 10 runs (388 atoms): 307 to 519 s each on 16 vCPUs (AMD EPYC, Intel Xeon)."]}